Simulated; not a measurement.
{"material": "amorphous SiO₂/largely crystalline HfO₂ with an oxide layer of 50% Na and 50% Zr", "family": "dipole layers between amorphous silica and largely crystalline hafnia", "design": {"dopant": "Zr", "codopant": "Na", "share": 50}, "added_cations_1e14_per_cm2": {"Na": 3.63, "Zr": 3.63}, "method": "Learned potentials made this structure. NEP89 quenched the two films, and PET-MAD relaxed them, and then, with every mass set to 25 u, melted the middle of the stack at 5000 K, held it at 3200 K for 4.5 ps, cooled it to 1400 K in 9 ps and then to 100 K, and relaxed it. r²SCAN at 500 eV (PAW, Γ point, dipole correction) then relaxed it for up to 12 steps, towards 0.12 eV/Å. Atoms tagged 0 stayed where the potentials put them, and those tagged 2 moved as one body. The undoped stacks' and crystalline oxides' values were calculated beforehand in the DFT code, with the same PAW files. A threshold shift is the vacuum step of a blank, which is the same stack with a layer of HfO₂, less this stack's.", "check_against_measurements": "This method missed its check: for six elements, differences between mean shifts were 0.32 V off, where 0.25 was allowed and predicting no change gives 0.44. That supports a large change's direction, and not its size. The other quantities are unchecked. No measured shift was compared for Na. No measured shift was compared for Zr.", "limits": "There is no silicon channel, gate metal or fixed charge, and the layer was put at the interface by hand. The potentials have no explicit long-range electrostatics. PET-MAD's energies favour large dipoles more than r²SCAN's do, so it probably exaggerates differences between layers. The slab's free faces can set its gap. The melt's height is fixed by an assumed volume for each oxide, which the added thickness mostly repeats.", "note": "This is one small glass. Its step scatters from glass to glass by 0.6 to 1.2 V, depending on the layer, so only the mean of many is a prediction. A state's shares are as the DFT code divides it among the atoms, and another division would give other shares.", "zero_of_the_shifts": "The blank only adds HfO₂ to HfO₂, which should shift nothing, yet its vacuum step lies 0.26 ± 0.05 V from that of the stack with no layer, for an unknown cause. So the zero of these shifts is unsure by about that much, and those from the blank were mostly more negative than the measured ones.", "threshold_shift_of_all_cells_V": {"mean": -0.966, "standard_error": 0.083, "cells": 127, "mean_from_the_stack_with_no_layer": -0.701}, "r2SCAN": {"vacuum_step_hafnia_less_silica_eV": -1.348, "slab_gap_eV": 3.242, "highest_filled_state_shares": {"Si": 0.02, "O": 0.92, "Hf": 0.0, "Zr": 0.02, "Na": 0.04}, "lowest_empty_state_shares": {"Si": 0.0, "O": 0.4, "Hf": 0.6, "Zr": 0.0, "Na": 0.0}, "threshold_shift_V": -0.07, "largest_force_left_eV_per_angstrom": 0.55, "dopants": {"Na": {"effective_coordination_number": 4.71, "oxygen_bond_angstrom": 2.414, "share_of_its_oxygens_on_Si": 0.67, "share_of_its_oxygens_on_Hf": 0.28}, "Zr": {"effective_coordination_number": 5.16, "oxygen_bond_angstrom": 2.078, "share_of_its_oxygens_on_Si": 0.37, "share_of_its_oxygens_on_Hf": 0.63}}, "Si_O_Si_bridges": 43, "oxygens_on_one_Si": 11, "O_O_bonds": 0}, "structure_from_the_learned_potentials": {"cell_angstrom": [10.5, 10.5, 29.0], "elements": "Si O O Si Si Si Si O O Si Si O Si O O O O O O Si O O Si O O O O Si O Si O Si O O O O O O Si O O O Si O Si O Si Si O Si O Si Si O O Si O O O O O O O Si O Si O O O O O O O O O Hf Hf Hf O O O Hf O Hf O Hf O Hf Hf Hf O O O Hf O O Hf Hf O O Hf Hf O O O Hf O O Hf O O Hf O O O O O Hf Hf O O Hf O O Hf O O Hf Hf O O O O O O O O O O O Hf O O O Zr Na O O O O O Zr Na O O Zr Na Na O Zr O O", "tags": "000110000011010101110110011001011111011101001111100011011110010010101010121212222212222122112112112121211122111211212122112212222111211211211122111111111111111111", "positions_angstrom": [[0.76, 0.581, 6.101], [4.452, 4.374, 8.267], [8.65, 3.185, 6.99], [3.593, 3.238, 12.477], [8.954, 5.806, 9.956], [4.683, 7.5, 6.8], [5.706, 1.906, 6.193], [0.191, 9.733, 6.807], [2.17, 0.05, 5.448], [8.631, 1.666, 6.401], [2.223, 8.005, 12.247], [3.299, 7.72, 10.986], [9.533, 9.768, 7.95], [6.716, 8.125, 11.437], [4.379, 6.017, 6.187], [8.68, 5.93, 11.563], [1.183, 1.844, 7.026], [2.331, 10.244, 10.809], [7.284, 2.832, 11.771], [7.631, 1.314, 12.314], [5.341, 3.475, 5.929], [5.689, 9.912, 9.382], [6.612, 3.955, 12.778], [3.704, 10.429, 7.703], [3.813, 7.754, 8.156], [2.75, 9.124, 13.332], [10.068, 6.922, 9.683], [9.352, 4.511, 7.594], [2.787, 3.875, 6.29], [7.397, 6.813, 12.227], [4.206, 8.718, 5.81], [8.727, 10.306, 16.242], [10.083, 9.68, 9.503], [2.078, 6.663, 13.1], [9.749, 5.494, 15.028], [7.414, 0.172, 11.191], [7.197, 1.58, 5.65], [4.889, 10.139, 11.808], [3.226, 4.321, 9.415], [9.229, 1.21, 12.709], [8.646, 0.603, 7.643], [3.492, 3.959, 10.993], [1.56, 3.396, 7.237], [2.054, 3.38, 8.783], [2.916, 7.388, 9.433], [2.693, 3.861, 13.687], [0.346, 8.304, 10.0], [3.586, 0.522, 11.26], [1.596, 8.196, 9.023], [7.62, 7.162, 7.949], [9.89, 1.242, 5.408], [4.726, 0.668, 8.733], [6.168, 9.634, 10.942], [3.272, 1.666, 12.384], [8.622, 8.436, 7.946], [10.132, 1.464, 14.066], [7.501, 6.466, 9.433], [4.16, 1.452, 9.994], [5.097, 3.472, 13.027], [9.582, 4.357, 9.19], [0.354, 4.46, 6.958], [0.707, 8.35, 11.58], [4.675, 0.869, 5.473], [4.265, 4.461, 6.642], [6.728, 0.951, 13.597], [3.661, 10.243, 6.078], [2.613, 5.805, 9.422], [8.454, 5.859, 7.365], [7.843, 7.259, 13.708], [5.608, 1.663, 7.81], [6.338, 5.537, 12.329], [6.298, 7.531, 7.062], [1.76, 4.845, 16.601], [6.382, 1.748, 23.59], [7.042, 9.156, 18.887], [4.944, 1.747, 22.064], [5.945, 2.171, 18.227], [10.2, 5.242, 22.06], [6.056, 10.496, 21.777], [8.827, 5.241, 23.528], [3.53, 7.002, 21.585], [10.194, 1.746, 22.061], [9.559, 0.112, 17.676], [4.942, 8.748, 22.07], [3.528, 0.0, 21.582], [7.53, 10.495, 23.162], [8.789, 3.487, 21.577], [3.41, 6.882, 19.475], [7.532, 6.995, 23.163], [7.533, 3.492, 23.16], [1.694, 10.257, 18.519], [4.638, 9.572, 15.689], [3.571, 8.752, 23.542], [0.57, 5.42, 18.134], [4.629, 4.943, 15.662], [8.782, 6.997, 21.578], [3.445, 0.21, 19.435], [8.494, 10.259, 19.541], [1.13, 8.747, 23.589], [9.916, 5.007, 19.809], [2.28, 6.997, 23.167], [8.69, 3.432, 19.429], [6.065, 3.495, 21.769], [9.979, 1.767, 19.886], [10.02, 8.961, 19.726], [3.432, 3.632, 19.551], [0.816, 3.494, 21.769], [6.388, 5.243, 23.59], [0.721, 1.577, 18.154], [4.845, 0.341, 17.966], [4.641, 6.995, 17.886], [2.281, 3.494, 23.163], [6.513, 2.26, 16.346], [1.678, 7.31, 18.506], [0.809, 6.996, 21.776], [4.181, 8.81, 19.741], [0.807, 10.498, 21.776], [5.646, 8.843, 17.457], [2.277, 10.498, 23.166], [8.823, 8.747, 23.533], [9.956, 6.895, 17.327], [5.693, 0.808, 15.238], [3.572, 1.747, 23.539], [3.538, 3.493, 21.581], [5.784, 5.384, 17.16], [6.057, 6.998, 21.779], [1.136, 5.244, 23.589], [10.194, 8.747, 22.062], [4.948, 5.244, 22.066], [2.129, 5.1, 19.439], [6.879, 4.014, 18.633], [7.676, 5.17, 16.463], [8.779, 10.497, 21.575], [4.655, 5.283, 19.958], [4.711, 1.871, 19.974], [6.383, 8.746, 23.592], [2.204, 2.032, 19.415], [7.131, 10.149, 16.368], [1.13, 1.75, 23.591], [7.558, 1.578, 19.229], [0.415, 8.688, 17.774], [1.757, 2.074, 16.601], [3.576, 5.246, 23.534], [8.822, 1.742, 23.535], [8.873, 3.798, 15.53], [4.232, 5.976, 13.518], [9.122, 1.111, 15.354], [7.518, 3.866, 14.092], [4.355, 3.526, 17.753], [1.609, 9.038, 16.153], [0.931, 0.568, 14.045], [8.467, 6.956, 15.625], [0.387, 0.336, 11.424], [3.853, 1.575, 15.125], [9.86, 3.417, 17.664], [2.607, 10.236, 14.937], [0.592, 4.947, 13.126], [1.528, 6.817, 15.254], [9.366, 8.878, 15.895], [3.044, 3.525, 15.733], [6.636, 7.348, 16.511], [10.325, 3.035, 14.263]]}, "structure_after_r2SCAN": {"cell_angstrom": [10.5, 10.5, 29.0], "elements": "Si O O Si Si Si Si O O Si Si O Si O O O O O O Si O O Si O O O O Si O Si O Si O O O O O O Si O O O Si O Si O Si Si O Si O Si Si O O Si O O O O O O O Si O Si O O O O O O O O O Hf Hf Hf O O O Hf O Hf O Hf O Hf Hf Hf O O O Hf O O Hf Hf O O Hf Hf O O O Hf O O Hf O O Hf O O O O O Hf Hf O O Hf O O Hf O O Hf Hf O O O O O O O O O O O Hf O O O Zr Na O O O O O Zr Na O O Zr Na Na O Zr O O", "tags": "000110000011010101110110011001011111011101001111100011011110010010101010121212222212222122112112112121211122111211212122112212222111211211211122111111111111111111", "positions_angstrom": [[0.76, 0.581, 6.101], [4.452, 4.374, 8.267], [8.65, 3.185, 6.99], [3.57, 3.406, 12.402], [8.977, 5.813, 9.945], [4.683, 7.5, 6.8], [5.706, 1.906, 6.193], [0.191, 9.733, 6.807], [2.17, 0.05, 5.448], [8.631, 1.666, 6.401], [2.265, 8.552, 12.183], [3.35, 7.838, 10.98], [9.533, 9.768, 7.95], [6.858, 8.324, 11.203], [4.379, 6.017, 6.187], [8.684, 6.018, 11.545], [1.183, 1.844, 7.026], [2.399, 10.163, 11.047], [7.063, 3.153, 11.365], [7.569, 1.709, 11.981], [5.341, 3.475, 5.929], [5.693, 9.957, 9.325], [6.514, 4.245, 12.47], [3.704, 10.429, 7.703], [3.813, 7.754, 8.156], [2.696, 9.67, 13.394], [10.096, 6.932, 9.671], [9.352, 4.511, 7.594], [2.787, 3.875, 6.29], [7.383, 6.99, 12.036], [4.206, 8.718, 5.81], [8.534, 10.981, 15.859], [10.074, 9.715, 9.488], [2.181, 7.265, 13.168], [9.647, 6.057, 15.092], [7.424, 0.444, 10.978], [7.197, 1.58, 5.65], [4.996, 10.22, 11.798], [3.21, 4.375, 9.362], [9.165, 1.8, 12.329], [8.646, 0.603, 7.643], [3.566, 3.976, 10.882], [1.56, 3.396, 7.237], [2.054, 3.38, 8.783], [2.936, 7.443, 9.462], [2.585, 4.194, 13.41], [0.327, 8.337, 10.007], [3.656, 0.56, 11.354], [1.612, 8.265, 9.069], [7.62, 7.162, 7.949], [9.89, 1.242, 5.408], [4.726, 0.668, 8.733], [6.258, 9.801, 10.849], [3.358, 1.783, 12.402], [8.622, 8.436, 7.946], [10.015, 2.148, 13.698], [7.513, 6.459, 9.426], [4.049, 1.388, 9.982], [5.066, 3.711, 12.964], [9.582, 4.357, 9.19], [0.354, 4.46, 6.958], [0.642, 8.511, 11.571], [4.675, 0.869, 5.473], [4.265, 4.461, 6.642], [6.704, 1.374, 13.289], [3.661, 10.243, 6.078], [2.597, 5.857, 9.432], [8.454, 5.859, 7.365], [7.732, 7.539, 13.498], [5.608, 1.663, 7.81], [6.223, 5.807, 12.01], [6.298, 7.531, 7.062], [1.586, 5.408, 16.447], [6.013, 2.583, 23.208], [6.726, 9.999, 18.6], [4.575, 2.582, 21.682], [5.65, 2.907, 17.871], [9.83, 6.078, 21.678], [5.687, 11.331, 21.395], [8.458, 6.076, 23.146], [3.161, 7.838, 21.203], [9.825, 2.582, 21.679], [9.275, 0.857, 17.318], [4.572, 9.584, 21.688], [3.159, 0.835, 21.2], [7.16, 11.331, 22.78], [8.419, 4.322, 21.195], [3.113, 7.69, 19.086], [7.163, 7.83, 22.78], [7.164, 4.327, 22.778], [1.349, 11.024, 18.298], [4.506, 10.278, 15.405], [3.202, 9.587, 23.16], [0.292, 6.196, 17.782], [4.33, 5.72, 15.324], [8.413, 7.832, 21.196], [3.135, 1.006, 19.072], [8.205, 11.077, 19.18], [0.761, 9.582, 23.207], [9.598, 5.772, 19.403], [1.91, 7.832, 22.785], [8.376, 4.197, 19.069], [5.696, 4.33, 21.387], [9.653, 2.544, 19.526], [9.701, 9.754, 19.412], [3.11, 4.46, 19.162], [0.447, 4.33, 21.387], [6.019, 6.078, 23.208], [0.418, 2.328, 17.774], [4.557, 1.096, 17.641], [4.259, 7.799, 17.423], [1.912, 4.33, 22.781], [6.408, 2.889, 16.046], [1.407, 8.04, 18.06], [0.439, 7.832, 21.394], [3.885, 9.606, 19.385], [0.437, 11.333, 21.394], [5.398, 9.566, 17.144], [1.908, 11.333, 22.784], [8.454, 9.582, 23.15], [9.572, 7.676, 17.181], [5.584, 1.478, 14.895], [3.203, 2.582, 23.156], [3.168, 4.328, 21.199], [5.53, 6.131, 16.806], [5.688, 7.833, 21.396], [0.766, 6.079, 23.207], [9.824, 9.583, 21.68], [4.579, 6.079, 21.683], [1.803, 5.933, 19.177], [6.593, 4.788, 18.229], [7.291, 5.755, 15.902], [8.41, 11.333, 21.193], [4.361, 6.106, 19.539], [4.369, 2.701, 19.603], [6.014, 9.581, 23.21], [1.894, 2.879, 18.963], [6.946, 10.809, 16.021], [0.761, 2.585, 23.209], [7.208, 2.385, 18.965], [0.117, 9.45, 17.456], [1.478, 2.596, 16.159], [3.207, 6.081, 23.152], [8.453, 2.577, 23.153], [8.683, 4.355, 15.276], [4.117, 6.294, 12.987], [8.987, 1.769, 14.971], [7.514, 4.211, 13.687], [4.1, 4.252, 17.384], [1.427, 9.871, 15.976], [0.806, 1.23, 13.639], [8.305, 7.536, 15.441], [0.317, 0.445, 11.387], [3.758, 2.28, 15.016], [9.548, 4.047, 17.318], [2.417, 11.046, 14.756], [0.532, 5.742, 13.148], [2.498, 7.714, 15.336], [9.189, 9.559, 15.544], [2.844, 4.159, 15.485], [6.515, 8.014, 16.428], [10.191, 3.71, 13.957]]}, "run_times": ["melt and quench of 2 cells with the learned potential PET-MAD, 64 runs (162 atoms): 2,088 to 6,656 s each on 4 vCPUs (AMD EPYC, Intel Xeon).", "r²SCAN relaxation, 127 runs (162 atoms): 109 to 982 s each on 16 vCPUs (AMD EPYC, Intel Xeon).", "HSE06 single point, 4 runs (162 atoms): 477 to 1,001 s each on 16 vCPUs (AMD EPYC, Intel Xeon)."]}